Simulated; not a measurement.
{"formula": "Ca2Cu4GaGe3", "space_group": "P-4m2", "property": "relaxed structure and formation energy", "method": {"name": "r²SCAN", "program": "dft", "known_error": "On alloys and other crystals with few anions or none in our tests, it missed measured formation enthalpies by 0.05 eV per atom and volumes by 1.5% on average. Its competing phases and elements may have used any of our builds. Put on one zero, their energies agreed within 0.13 meV per atom in nine of ten, but about one magnetic run in fifty ended in another state."}, "notes": ["A learned potential took the relaxation's first steps, and DFT finished it. No distortion of lower symmetry was looked for, except any that an order of spins or orbitals brings, so the crystal may be unstable against one.", "The hull is built from a list of measured and predicted phases of these elements, in the same method. Most of those were relaxed by a learned potential and then loosely by DFT, which in a few left the potential's cell as it was.", "In our tests the cohesive energies of 22 transition metals missed by 0.4 eV per atom on average, and a compound carries its elements' errors in proportion.", "The states at the Fermi level are averaged over about 0.1 eV.", "A label such as Cu1 counts that element's sites, in the structure's order.", "The formation energy is relative to fcc Ca, fcc Cu, α-Ga and diamond Ge.", "Our list of phases has no other structure of this formula, so none was compared."], "values": {"formation_energy_eV_per_atom": -0.387, "energy_above_hull_meV_per_atom": 18, "cohesive_energy_eV_per_atom": 3.81, "band_gap_eV": 0.0, "states_at_fermi_level_per_eV_per_atom": 0.37, "unenhanced_sommerfeld_coefficient_mJ_per_K2_per_mol_of_atoms": 0.87, "density_g_per_cm3": 6.02, "volume_Å3_per_atom": 17.14, "magnetic_order": "none", "dimensions_of_bonding": 3, "is_polar": false, "nearest_neighbours_Å": {"Cu–Ge": 2.4, "Cu–Ga": 2.47, "Ca–Ge": 3.12}, "neighbours": {"Ca": "6 Ge (4 at 3.12 and 2 at 3.33 Å), 8 Cu (4 at 3.15 and 4 at 3.23 Å) and 2 Ga at 3.33 Å [1 more Ge at 3.84 Å]", "Cu1 and Cu2": "4 Ge at 2.44 Å, 4 Cu at 2.89 Å and 4 Ca at 3.23 Å", "Cu3": "3 Ge (1 at 2.40 and 2 at 2.47 Å), 2 Ga at 2.47 Å and 4 Ca at 3.15 Å", "Ga": "4 Cu at 2.47 Å, 4 Ge at 2.89 Å and 4 Ca at 3.33 Å [distorted cuboctahedron]", "Ge1": "4 Cu at 2.47 Å, 4 Ga at 2.89 Å and 4 Ca at 3.33 Å [distorted cuboctahedron]", "Ge2": "5 Cu (1 at 2.40 and 4 at 2.44 Å) and 4 Ca at 3.12 Å"}, "shortest_distances_of_other_pairs_Å": {"Ge–Ge": 3.94}, "lowest_mixture_of_other_formulas": [{"formula": "CaCu2Ge2", "space_group": "I4/mmm", "share_of_atoms": 0.679, "formation_energy_eV_per_atom": -0.414, "structure_is_from": "the Materials Project"}, {"formula": "CaCu9Ga4", "space_group": "I4/mcm", "share_of_atoms": 0.2, "formation_energy_eV_per_atom": -0.201, "structure_is_from": "Alexandria"}, {"formula": "Ca3Ga2Ge2", "space_group": "Immm", "share_of_atoms": 0.1, "formation_energy_eV_per_atom": -0.706, "structure_is_by_analogy": true}, {"formula": "CaGa2", "space_group": "P6_3/mmc", "share_of_atoms": 0.021, "formation_energy_eV_per_atom": -0.601, "structure_is_from": "the Materials Project"}], "energy_above_that_mixture_meV_per_atom": 18}, "structure": {"cell": {"a": 4.09, "c": 10.249}, "sites": [["Ca", "2g", 0, 0.5, 0.2439], ["Cu", "1a", 0, 0, 0], ["Cu", "1b", 0.5, 0.5, 0], ["Cu", "2g", 0, 0.5, 0.6355], ["Ga", "1c", 0.5, 0.5, 0.5], ["Ge", "1d", 0, 0, 0.5], ["Ge", "2g", 0, 0.5, 0.8694]], "relaxed_in": "r²SCAN", "before_relaxation": {"source": "a calculated one from the Alexandria database", "space_group": "P-4m2", "cell": {"a": 4.147, "c": 10.308}, "sites": [["Ca", "2g", 0, 0.5, 0.2431], ["Cu", "1a", 0, 0, 0], ["Cu", "1b", 0.5, 0.5, 0], ["Cu", "2g", 0, 0.5, 0.6358], ["Ga", "1c", 0.5, 0.5, 0.5], ["Ge", "1d", 0, 0, 0.5], ["Ge", "2g", 0, 0.5, 0.8695]]}}, "notes_on_the_results": {"notes": ["No lower state came from starting with parallel spins."]}, "run_times": {"relaxation_and_ground_state": ["The learned potential PET-MAD, first guess at the structure, which DFT may not use (10 atoms): 10 s on 4 vCPUs (Intel Xeon).", "r²SCAN single point, 5 runs (10 atoms): from 13 s (196 k-points, light settings) to 29 s (576 k-points) on 4 vCPUs (AMD EPYC), summing to 97 s.", "r²SCAN relaxation, 2 runs (10 atoms): 11 s (256 k-points, 4 steps) and 23 s (576 k-points, 5 steps) on 16 vCPUs (AMD EPYC).", "r²SCAN single point with band energies (10 atoms, 256 k-points, bands at 148 k-points): 16 s on 16 vCPUs (AMD EPYC).", "Together these used 20 vCPU-minutes."]}}